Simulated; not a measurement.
{"formula": "Au4GeBi5", "space_group": "C2/m", "property": "optical response and colour of a metal", "method": {"name": "r²SCAN+rVV10", "program": "dft", "known_error": "In our tests on 21 metals, its reflectance near 633 nm missed the measured one by 4 percentage points in the median, but by 19 to 28 in copper, TiN and AuAl₂, and in an earlier test by 38 in VN."}, "notes": ["The spectrum is that of independent particles, without local fields or spin–orbit coupling. The free electrons' damping isn't calculated, but taken as 0.1 eV. The transitions between bands are smeared by 0.1 eV, and their lifetimes, which would smooth peaks and dips, are left out.", "A reflectance is a flat surface's at normal incidence, and the colour is that of its mirror reflection in daylight. They and ε are means over polarisations. The film is free-standing and has that mean ε, and the sunlight is AM1.5G. The sphere is far smaller than the wavelength, and a value for a range is a mean over photon energy.", "r²SCAN+rVV10 puts the filled d bands of Au too high, so any transitions from them begin too low, in a true metal by some tenths of an eV.", "The lowest plasmon is taken as the first energy at which ε₁ rises through zero with an ε₂ under 2, or under 5 if that zero is sharp. The strongest peak of energy loss can lie far higher. Over 8 eV ε₁ often grazes zero, so the plasmon can be many eV wide, and another zero could have counted. Its energy hasn't been tested against measurement."], "values": {"unscreened_plasma_energy_of_free_electrons_eV": 5.57, "least_unscreened_plasma_energy_over_polarisations_eV": 4.71, "polarisation_of_plasmon_and_onset": "in the direction in which the crystal conducts best", "lowest_plasmon_eV": 10.01, "interband_onset_eV": null, "reflectance_percent": {"450 nm": 66, "550 nm": 71, "633 nm": 74, "650 nm": 74}, "permittivity_at_633_nm": {"ε1": -19, "ε2": 22}, "interband_ε2": {"0.5 eV": 129, "0.75 eV": 91, "1 eV": 58, "1.25 eV": 47, "1.5 eV": 37, "2 eV": 21, "3 eV": 13, "5 eV": 4.3}, "plasmonic_quality_−ε1/ε2_at_633_nm": 0.86, "colour_CIELAB": {"L*": 87, "a*": 0, "b*": 3, "C*": 3}, "sunlight_absorbed_by_an_opaque_piece_percent": 25, "daylight_through_a_10_nm_film_percent": 19, "width_of_hyperbolic_range_eV": 0.0, "absorption_of_a_small_sphere_in_water_um2_per_um3": {"400 to 700 nm": 12, "700 to 1350 nm": 2.6}, "mean_interband_ε2_from_800_to_2500_nm": 68}, "structure": {"cell": {"a": 16.565, "b": 4.181, "c": 7.355, "beta": 89.19}, "sites": [["Au", "4i", 0.1556, 0, 0.8992], ["Au", "4i", 0.4875, 0, 0.2166], ["Ge", "2a", 0, 0, 0], ["Bi", "2c", 0, 0, 0.5], ["Bi", "4i", 0.3273, 0, 0.3771], ["Bi", "4i", 0.3349, 0, 0.8307]], "relaxed_in": "r²SCAN+rVV10", "starting_structure": "a calculated one from the Alexandria database"}, "ground_state": {"method": "r²SCAN+rVV10", "program": "dft", "energy_above_hull_meV_per_atom": 107, "magnetic_order": "none"}, "notes_on_the_results": {"notes": ["The free electrons' plasma energy is 5.57 eV (6.3 at 15° from c, 5.6 along b and 4.7 at 15° from a). The plasmon is given for light polarised in the direction in which the crystal conducts best. With the transitions between bands, the lowest plasmon lies at 10.01 eV, where that polarisation's ε₁ rises through zero and ε₂, with the free electrons' part, is 1.3.", "For light polarised in the direction in which the crystal conducts best, the ε₂ of the transitions between bands is already over 1 at 0.3 eV, the lowest energy that is looked at, so no onset is given. A clear window, in which it stays under 1 just above the plasmon, is looked for only where the plasmon lies under 5 eV.", "At 633 nm, by axis, ε is −29 + 21i at 29° from c, −15 + 21i along b and −14 + 24i at 30° from a. Depending on the polarisation, the reflectance runs from 69 to 81%, a contrast of 12 points.", "The absorption of a small sphere of it in water has no strong, clear peak between 0.5 and 5 eV, but rises to 121 μm² per μm³ by 5 eV. The sphere's plasmon needs ε₁ near −3.5 and a small ε₂."]}, "run_times": {"this_property": ["r²SCAN+rVV10 single point with independent-particle optics (10 atoms, 270 k-points, 156 bands, k·p interpolation between the k-points): 61 s on 16 vCPUs (Intel Xeon)."]}}